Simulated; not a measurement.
{"series": "on bare Pt(111): first a precursor of Mo dissociates at its bond to Cl; and in this step the fragment gives Cl to the face", "what_changes": "the rest of the precursor", "about": "These values are gathered from the members' own records, and the series may have further members that aren't given here. A pair of members is compared in the methods that have both. The methods disagree on it if two put it in opposite orders, each by more than any stated margin, and it's otherwise too close to tell if one is within that margin. Signs are counted likewise. A percentage is null where the mean size is within the margin. Agreement between methods doesn't show that they're right.", "quantities": [{"quantity": "the barrier from the lowest earlier minimum on the surface to the saddle, in eV", "methods_and_checks": ["Plane-wave PAW DFT on slabs in the DFT code, with no zero-point terms. A learned potential proposed the structures, r²SCAN+rVV10 converged them, and any other method is a single point on those. This sort of step hasn't been checked against measurements. Where 17 of our saddles' energies from the gas were set against experiments, mostly for small molecules on silicon and metals, r²SCAN+rVV10 was off by 0.38 eV on average (70% of their mean size), and too low in 16. On the same structures the error was 0.30 eV (55%) in rev-vdW-DF2, 0.28 eV (51%) in RPBE. RPBE has no dispersion term, so can put a state that dispersion binds, as it does a large adsorbed molecule, far too high. The methods' agreement is therefore also counted without it."], "members": [{"member": "MoCl₅", "note": "Its own record lists a doubt.", "r²SCAN+rVV10": 0.23, "rev-vdW-DF2": -0.04, "RPBE": -0.19}, {"member": "MoO₂Cl₂", "note": "Its own record lists a doubt.", "r²SCAN+rVV10": 0.69, "rev-vdW-DF2": 0.66, "RPBE": 0.73}], "agreement": {"margin": 0.03, "all methods but RPBE": {"on_each_member's_sign": {"agree": 1, "disagree": 1}, "on_each_pair's_order": {"agree": 1, "disagree": 0}}, "all methods": {"on_each_member's_sign": {"agree": 1, "disagree": 1}, "on_each_pair's_order": {"agree": 1, "disagree": 0}}, "rev-vdW-DF2 against r²SCAN+rVV10": {"on_each_member's_sign": {"agree": 1, "disagree": 1}, "on_each_pair's_order": {"agree": 1, "disagree": 0}, "mean_difference": -0.15, "mean_absolute_difference_as_percent_of_the_mean_size": 32.6, "mean_absolute_difference_in_changes_between_members_as_percent_of_their_mean_size": 52.2}, "RPBE against r²SCAN+rVV10": {"on_each_member's_sign": {"agree": 1, "disagree": 1}, "on_each_pair's_order": {"agree": 1, "disagree": 0}, "mean_difference": -0.19, "mean_absolute_difference_as_percent_of_the_mean_size": 50.0, "mean_absolute_difference_in_changes_between_members_as_percent_of_their_mean_size": 100.0}}}, {"quantity": "the largest rise on the whole way from the reactants to the products, any desorption included, in eV", "methods_and_checks": ["Plane-wave PAW DFT on slabs in the DFT code, with no zero-point terms. A learned potential proposed the structures, r²SCAN+rVV10 converged them, and any other method is a single point on those. This sort of step hasn't been checked against measurements. Where 17 of our saddles' energies from the gas were set against experiments, mostly for small molecules on silicon and metals, r²SCAN+rVV10 was off by 0.38 eV on average (70% of their mean size), and too low in 16. On the same structures the error was 0.30 eV (55%) in rev-vdW-DF2, 0.28 eV (51%) in RPBE. RPBE has no dispersion term, so can put a state that dispersion binds, as it does a large adsorbed molecule, far too high. The methods' agreement is therefore also counted without it."], "members": [{"member": "MoCl₅", "note": "Its own record lists a doubt.", "r²SCAN+rVV10": 0.23, "rev-vdW-DF2": 0.0, "RPBE": 0.0}, {"member": "MoO₂Cl₂", "note": "Its own record lists a doubt.", "r²SCAN+rVV10": 0.69, "rev-vdW-DF2": 0.66, "RPBE": 0.73}], "agreement": {"margin": 0.03, "all methods but RPBE": {"on_each_member's_sign": {"agree": 1, "disagree": 0, "too_close_to_tell": 1}, "on_each_pair's_order": {"agree": 1, "disagree": 0}}, "all methods": {"on_each_member's_sign": {"agree": 1, "disagree": 0, "too_close_to_tell": 1}, "on_each_pair's_order": {"agree": 1, "disagree": 0}}, "rev-vdW-DF2 against r²SCAN+rVV10": {"on_each_member's_sign": {"agree": 1, "disagree": 0, "too_close_to_tell": 1}, "on_each_pair's_order": {"agree": 1, "disagree": 0}, "mean_difference": -0.13, "mean_absolute_difference_as_percent_of_the_mean_size": 28.3, "mean_absolute_difference_in_changes_between_members_as_percent_of_their_mean_size": 43.5}, "RPBE against r²SCAN+rVV10": {"on_each_member's_sign": {"agree": 1, "disagree": 0, "too_close_to_tell": 1}, "on_each_pair's_order": {"agree": 1, "disagree": 0}, "mean_difference": -0.095, "mean_absolute_difference_as_percent_of_the_mean_size": 29.3, "mean_absolute_difference_in_changes_between_members_as_percent_of_their_mean_size": 58.7}}}, {"quantity": "the reaction energy, in eV", "methods_and_checks": ["Plane-wave PAW DFT on slabs in the DFT code, with no zero-point terms. A learned potential proposed the structures, r²SCAN+rVV10 converged them, and any other method is a single point on those. This sort of step hasn't been checked against measurements. Where 17 of our saddles' energies from the gas were set against experiments, mostly for small molecules on silicon and metals, r²SCAN+rVV10 was off by 0.38 eV on average (70% of their mean size), and too low in 16. On the same structures the error was 0.30 eV (55%) in rev-vdW-DF2, 0.28 eV (51%) in RPBE. RPBE has no dispersion term, so can put a state that dispersion binds, as it does a large adsorbed molecule, far too high. The methods' agreement is therefore also counted without it."], "members": [{"member": "MoCl₅", "note": "Its own record lists a doubt.", "r²SCAN+rVV10": 0.03, "rev-vdW-DF2": -0.15, "RPBE": -0.28}, {"member": "MoO₂Cl₂", "note": "Its own record lists a doubt.", "r²SCAN+rVV10": 0.46, "rev-vdW-DF2": 0.52, "RPBE": 0.69}], "agreement": {"margin": 0.03, "all methods but RPBE": {"on_each_member's_sign": {"agree": 1, "disagree": 0, "too_close_to_tell": 1}, "on_each_pair's_order": {"agree": 1, "disagree": 0}}, "all methods": {"on_each_member's_sign": {"agree": 1, "disagree": 0, "too_close_to_tell": 1}, "on_each_pair's_order": {"agree": 1, "disagree": 0}}, "rev-vdW-DF2 against r²SCAN+rVV10": {"on_each_member's_sign": {"agree": 1, "disagree": 0, "too_close_to_tell": 1}, "on_each_pair's_order": {"agree": 1, "disagree": 0}, "mean_difference": -0.06, "mean_absolute_difference_as_percent_of_the_mean_size": 49.0, "mean_absolute_difference_in_changes_between_members_as_percent_of_their_mean_size": 55.8}, "RPBE against r²SCAN+rVV10": {"on_each_member's_sign": {"agree": 1, "disagree": 0, "too_close_to_tell": 1}, "on_each_pair's_order": {"agree": 1, "disagree": 0}, "mean_difference": -0.04, "mean_absolute_difference_as_percent_of_the_mean_size": 110.2, "mean_absolute_difference_in_changes_between_members_as_percent_of_their_mean_size": 125.6}}}]}